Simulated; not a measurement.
{"molecule": "TaS2", "what": "How tantalum disulfide ionises, takes up an electron and breaks into ions, in the gas", "formula": "S2Ta", "about": "Each species is calculated as one molecule in vacuum, in its lowest form found. Molecules are chosen to fill series, and some have never been made.", "series": ["The ions of MS2, in the gas", "Ions by the loss of S from MS2, in the gas"], "method": {"program": "PySCF 2.15.1, with density fitting. Our own code converges most of its orbitals, by direct minimisation, moves the atoms, and does some of its sums in a faster order.", "structures": "Relaxed in ωB97X-D3(BJ) and def2-TZVP (def2-SVP on C and H past 12 atoms), with core potentials beyond Kr, and with diffuse s and p functions for an anion. Differences of its forces gave the harmonic vibrations. Hirshfeld's charges and spins rest on spherical, spin-restricted Hartree–Fock atoms in their ground configurations, with fractional fillings.", "search": "A neutral's shapes, conformers and spins were searched with the learned potential OrbMol-v2, and then with DFT. Each ion was relaxed in its likely spins, first in def2-SVP, from the neutral's structure, from forms that the potential proposed and, with up to 8 atoms, from stretched and bent ones. It's the lowest form that any start reached, even if its bonds changed. Other isomers weren't searched for, and may lie lower.", "energies": "Differences of single points on those structures, with all electrons and scalar relativity (X2C), in x2c-TZVPPall with diffuse s, p and d functions (on H, x2c-TZVPall with a diffuse s). Each electronic state is the lowest found in ωB97X-D3(BJ), and the other methods start from it. Open shells are unrestricted, and so is a singlet where that was found to lower it. The main method is ωB97M-V, whose VV10 term is added after convergence, and B2GP-PLYP is a double hybrid. Each species has the spin that is lowest in ωB97M-V, unless all three other functionals put another lower. PBE0, and r²SCAN more so, tend to spread a hole or an extra electron too widely, which makes such ions too stable. An anion counts only if it holds its electron, in ωB97M-V and at its own structure, since the energy of one that doesn't depends on the basis.", "CCSD(T)": "On BHandHLYP's determinant of the same state, in x2c-QZVPPall with diffuse s to f functions (on H, x2c-TZVPPall with diffuse s and p). The empty orbitals are cut to the natural ones with fillings over about 10⁻⁴, and MP2 adds the rest. The valence is correlated, with the outer core of groups 1 to 12 and the filled d shell of groups 13 and 14. It isn't extrapolated to a complete basis.", "shared_terms": "Every method's value includes the same spin–orbit shift, from two-component X2C with Boettger's screening, in a split-valence basis, with 30% exact and 70% non-collinear Slater exchange, whose spin part is scaled where a transition metal's spin would otherwise change. In tests that scaling itself lowered a state by up to 0.14 eV (2% of an ionisation energy), and which states had it isn't recorded. The shift can also miss much of a degenerate level's lowering, which matters most in small radicals of heavy metals. Adiabatic values and thresholds are for 0 K, with the same unscaled zero-point energies. Vertical ones have none. An affinity is positive where the anion lies below the neutral."}, "checks_against_measurements": ["On 24 measured vertical ionisation energies of transition metals' compounds (d⁰ and d¹⁰ halides and oxides, metallocenes and two carbonyls), ωB97M-V is off by a mean of 0.22 eV (2.3%), which passes the limit of 5% that was set beforehand, as do its trends. It had no case like this one, so this counts as unchecked.", "On 23 measured adiabatic ionisation energies of transition metals' compounds (small oxides, carbonyls, Cp compounds and three monofluorides), ωB97M-V is off by a mean of 0.22 eV (2.9%), which passes the limit of 5% that was set beforehand, as do its trends. It had no case like this one, so this counts as unchecked.", "On 36 measured adiabatic electron affinities of transition metals' compounds (mostly oxides and carbonyls, with only two halides), ωB97M-V is off by a mean of 0.20 eV (9.8%), which passes the limit of 12% that was set beforehand, as do its trends. It had no case like this one, so this counts as unchecked.", "On 14 measured vertical detachment energies (two thirds of them of metal halides' closed-shell anions), ωB97M-V is off by a mean of 0.13 eV (2.7%), but that is too few to judge. It gave no value for 1 more. Its mean signed error is -2.0%, and its largest is 0.22 eV. Its differences between related molecules are 17% off, and 5 of the 5 that are clearly not zero have the right sign. The other methods' mean errors are PBE0-D3(BJ) 11.1% on 14, r²SCAN-D4 15.0% on 14, B2GP-PLYP-D3(BJ) 5.4% on 14, CCSD(T) 1.2% on 14.", "On 16 measured thresholds of dissociative ionisation (of halomethanes, three hydrides and three carbonyls), ωB97M-V is off by a mean of 0.25 eV (2.1%), which passes the limit of 3% that was set beforehand, as do its trends. It had no case like this one, so this counts as unchecked.", "Vertical affinities and the other thresholds have no check of their own."], "check_of_the_search": "120 of these molecules, of up to 25 atoms, were drawn at random and calculated again from other starts, with twice the search. Of 63 main-group ones, 59 kept their ionisation energies and adiabatic affinity within 0.05 eV (about 0.5% of an ionisation energy), and in 1 a value changed by over 0.2 eV or only one search found the ion. Of 57 with a transition metal, 54 kept their ionisation energies and adiabatic affinity within 0.05 eV (about 0.5% of an ionisation energy), and in none a value changed by over 0.2 eV or only one search found the ion.", "check_in_a_second_code": "Psi4 1.11 repeated ωB97M-V's single points for 56 small molecules drawn at random, from its own first guess and with no search for the electronic state. Of 99 adiabatic ionisation energies and affinities, 88 agree within 0.02 eV (about 0.2% of an ionisation energy, or 1% of an affinity), and 9 differ by over 0.1 eV. In 8 of those Psi4's total energies are the higher, as they would be if it stopped in a higher state. The median difference is 0.3 meV. ", "doubts": ["Some of these results are doubtful; see the notes after them."], "ionisation": {"vertical_ionisation_energy": {"eV": {"ωB97M-V": 8.31, "PBE0-D3(BJ)": 8.37, "r²SCAN-D4": 8.4, "B2GP-PLYP-D3(BJ)": 8.12, "CCSD(T)": 8.17}, "agreement": "They agree on its sign, and span 0.28 eV (3% of ωB97M-V's).", "of_which_eV": {"spin–orbit": 0.0}}, "adiabatic_ionisation_energy": {"eV": {"ωB97M-V": 8.25, "PBE0-D3(BJ)": 8.32, "r²SCAN-D4": 8.36, "B2GP-PLYP-D3(BJ)": 8.12, "CCSD(T)": 8.18}, "agreement": "They agree on its sign, and span 0.24 eV (3% of ωB97M-V's).", "of_which_eV": {"zero-point": 0.01, "spin–orbit": -0.01}}, "the_ion's_relaxation_from_the_neutral's_structure_in_ωB97M-V_eV": -0.06, "the_orbital_that_is_emptied_in_ωB97M-V": {"percent_on": {"Ta 5d": 59, "Ta 6s": 37}, "rms_radius_Å": 1.5, "without_that_electron_it_is_a": "singlet"}}, "attachment": {"vertical_electron_affinity": {"eV": {"ωB97M-V": 2.41, "PBE0-D3(BJ)": 2.24, "r²SCAN-D4": 2.21, "B2GP-PLYP-D3(BJ)": 2.14, "CCSD(T)": 2.37}, "agreement": "They agree on its sign, and span 0.27 eV (11% of ωB97M-V's).", "of_which_eV": {"spin–orbit": 0.09}}, "adiabatic_electron_affinity": {"eV": {"ωB97M-V": 2.5, "PBE0-D3(BJ)": 2.29, "r²SCAN-D4": 2.27, "B2GP-PLYP-D3(BJ)": 2.18, "CCSD(T)": 2.42}, "agreement": "They agree on its sign, and span 0.32 eV (13% of ωB97M-V's).", "of_which_eV": {"zero-point": 0.01, "spin–orbit": 0.03}}, "anion's_vertical_detachment_energy": {"eV": {"ωB97M-V": 2.69, "PBE0-D3(BJ)": 2.51, "r²SCAN-D4": 2.48, "B2GP-PLYP-D3(BJ)": 2.39, "CCSD(T)": 2.58}, "agreement": "They agree on its sign, and span 0.30 eV (11% of ωB97M-V's).", "of_which_eV": {"spin–orbit": 0.04}}, "the_ion's_relaxation_from_the_neutral's_structure_in_ωB97M-V_eV": -0.15, "the_extra_electron's_orbital_in_the_relaxed_anion_in_ωB97M-V": {"percent_on": {"Ta 5d": 43, "Ta 6s": 43, "S 3p": 7, "beyond the free atoms' filled and partly filled shells": 7}, "rms_radius_Å": 1.8, "note": "One of the two states is a broken-symmetry singlet, which can make this orbital too local.", "without_that_electron_it_is_a": "doublet"}}, "breaking": {"a_threshold_is": "The least energy that an electron has to bring, for two parts at rest in their lowest forms. An ion can appear later than that, since no barrier or rate of breaking is calculated, and attachment happens only at the molecule's resonances, which aren't calculated either. A negative threshold means that the step gives out energy. To break a bond into neutrals or an ion pair, an electron usually has to excite the molecule first, which can take several eV more than the energy given. Only the breaks that are listed were calculated, and another, such as one within a ligand or the loss of H2 or HX, may need less.", "breaks": [{"parts": [{"species": "TaS", "name": "tantalum monosulfide", "spins": {"TaS": "doublet", "TaS⁺": "triplet", "TaS⁻": "triplet"}, "in_ωB97M-V_eV": {"adiabatic ionisation energy": 7.63, "adiabatic electron affinity": 1.16}}, {"species": "S", "name": "sulfur atom", "spins": {"S": "triplet", "S⁺": "quartet", "S⁻": "doublet"}, "in_ωB97M-V_eV": {"adiabatic ionisation energy": 10.38, "adiabatic electron affinity": 2.13}}], "thresholds": [{"bond dissociation energy at 0 K": "TaS2 → TaS + S", "eV": {"ωB97M-V": 5.06, "PBE0-D3(BJ)": 5.44, "r²SCAN-D4": 5.72, "B2GP-PLYP-D3(BJ)": 5.4, "CCSD(T)": 5.15}, "agreement": "They agree on its sign, and span 0.66 eV (13% of ωB97M-V's).", "of_which_eV": {"zero-point": -0.04, "spin–orbit": -0.22}}, {"dissociative ionisation": "e⁻ + TaS2 → TaS⁺ + S + 2 e⁻", "eV": {"ωB97M-V": 12.69, "PBE0-D3(BJ)": 12.78, "r²SCAN-D4": 12.9, "B2GP-PLYP-D3(BJ)": 12.86, "CCSD(T)": 12.72}, "agreement": "They agree on its sign, and span 0.21 eV (2% of ωB97M-V's).", "of_which_eV": {"zero-point": -0.04, "spin–orbit": -0.17}, "dissociation_energy_of_TaS2⁺_into_these_in_ωB97M-V_eV": 4.45}, {"dissociative ionisation": "e⁻ + TaS2 → TaS + S⁺ + 2 e⁻", "eV": {"ωB97M-V": 15.45, "PBE0-D3(BJ)": 15.84, "r²SCAN-D4": 16.09, "B2GP-PLYP-D3(BJ)": 15.66, "CCSD(T)": 15.39}, "agreement": "They agree on its sign, and span 0.70 eV (5% of ωB97M-V's).", "of_which_eV": {"zero-point": -0.04, "spin–orbit": -0.22}, "dissociation_energy_of_TaS2⁺_into_these_in_ωB97M-V_eV": 7.2}, {"dissociative attachment": "e⁻ + TaS2 → TaS⁻ + S", "eV": {"ωB97M-V": 3.9, "PBE0-D3(BJ)": 4.14, "r²SCAN-D4": 4.35, "B2GP-PLYP-D3(BJ)": 4.42, "CCSD(T)": 3.94}, "agreement": "They agree on its sign, and span 0.52 eV (13% of ωB97M-V's).", "of_which_eV": {"zero-point": -0.05, "spin–orbit": -0.06}, "dissociation_energy_of_TaS2⁻_into_these_in_ωB97M-V_eV": 6.4}, {"dissociative attachment": "e⁻ + TaS2 → TaS + S⁻", "eV": {"ωB97M-V": 2.94, "PBE0-D3(BJ)": 3.37, "r²SCAN-D4": 3.59, "B2GP-PLYP-D3(BJ)": 3.39, "CCSD(T)": 3.12}, "agreement": "They agree on its sign, and span 0.65 eV (22% of ωB97M-V's).", "of_which_eV": {"zero-point": -0.04, "spin–orbit": -0.24}, "dissociation_energy_of_TaS2⁻_into_these_in_ωB97M-V_eV": 5.43}, {"ion pair": "e⁻ + TaS2 → TaS⁺ + S⁻ + e⁻", "eV": {"ωB97M-V": 10.57, "PBE0-D3(BJ)": 10.71, "r²SCAN-D4": 10.77, "B2GP-PLYP-D3(BJ)": 10.85, "CCSD(T)": 10.69}, "agreement": "They agree on its sign, and span 0.28 eV (3% of ωB97M-V's).", "of_which_eV": {"zero-point": -0.04, "spin–orbit": -0.19}}]}], "notes": ["In ωB97M-V the lowest dissociative ionisation here is e⁻ + TaS2 → TaS⁺ + S + 2 e⁻, at 12.69 eV. It's the lowest in the other methods too.", "In ωB97M-V the lowest dissociative attachment here is e⁻ + TaS2 → TaS + S⁻, at 2.94 eV. It's the lowest in the other methods too."]}, "structures": [{"species": "TaS2", "spin": "doublet", "⟨S²⟩_in_ωB97M-V": 0.76, "starts_relaxed": {"by the learned potential": 8, "by DFT": 5}, "in_ωB97X-D3(BJ)": {"parts": [{"part": "Ta", "count": 1, "Hirshfeld_charge_e": 0.56, "Hirshfeld_spin": 1.03}, {"part": "S", "count": 2, "distances_Å": {"Ta–S": 2.134}, "Hirshfeld_charge_e": -0.28, "Hirshfeld_spin": -0.02}], "angles_degrees": {"S–Ta–S": [110]}, "zero_point_energy_eV": 0.081, "harmonic_wavenumbers_cm⁻¹": "169 558 575", "atoms_Å": "Ta 0.000 0.000 0.000; S 1.939 0.890 0.018; S -1.321 1.189 -1.180"}}, {"species": "TaS2⁺", "spin": "singlet", "spins_relaxed": ["singlet", "triplet"], "starts_relaxed": {"by the learned potential": 36, "by DFT": 14}, "in_ωB97X-D3(BJ)": {"parts": [{"part": "Ta", "count": 1, "Hirshfeld_charge_e": 1.06}, {"part": "S", "count": 2, "distances_Å": {"Ta–S": 2.101}, "Hirshfeld_charge_e": -0.03}], "angles_degrees": {"S–Ta–S": [105]}, "zero_point_energy_eV": 0.087, "harmonic_wavenumbers_cm⁻¹": "202 589 613", "atoms_Å": "Ta 0.000 0.000 0.000; S 1.878 0.940 -0.052; S -1.248 1.186 -1.204"}}, {"species": "TaS2⁻", "spin": "singlet", "⟨S²⟩_in_ωB97M-V": 0.47, "spins_relaxed": ["singlet", "triplet"], "electronic_energies_of_other_low_spins_over_this_one_eV": {"triplet": {"ωB97M-V": 0.26, "PBE0-D3(BJ)": 0.14, "r²SCAN-D4": 0.1, "B2GP-PLYP-D3(BJ)": 0.21}}, "starts_relaxed": {"by the learned potential": 36, "by DFT": 14}, "in_ωB97X-D3(BJ)": {"parts": [{"part": "Ta", "count": 1, "Hirshfeld_charge_e": 0.03, "Hirshfeld_spin": 0.0}, {"part": "S", "count": 2, "distances_Å": {"Ta–S": 2.187}, "Hirshfeld_charge_e": -0.52, "Hirshfeld_spin": 0.0}], "angles_degrees": {"S–Ta–S": [122]}, "zero_point_energy_eV": 0.07, "harmonic_wavenumbers_cm⁻¹": "119 504 514", "atoms_Å": "Ta 0.000 0.000 0.000; S 1.755 1.276 -0.271; S 0.086 -2.165 -0.294"}}], "notes_on_the_results": {"doubts": ["In ωB97M-V, TaS2⁻ is a mixture of spins (⟨S²⟩ is 0.47, against 0.00 for a pure singlet), and no energy is corrected for that.", "The methods disagree on the spin of TaS: the quartet is lower in PBE0-D3(BJ) and r²SCAN-D4, by up to 0.15 eV. The relaxed TaS is taken as the doublet in every method.", "The singlet of TaS⁺ lies too close to its triplet to be sure of its spin.", "In ωB97M-V, TaS⁻ is a mixture of spins (⟨S²⟩ is 2.17, against 2.00 for a pure triplet), and no energy is corrected for that.", "In ωB97M-V, TaS2⁻ at the neutral's structure is a mixture of spins (⟨S²⟩ is 0.38, against 0.00 for a pure singlet), and no energy is corrected for that."]}, "run_times": ["search over shapes, conformers and spins, with the learned potential OrbMol-v2, 2 runs (2 to 3 atoms): 9 to 12 s each on 4 vCPUs (AMD EPYC).", "ωB97X-D3(BJ) relaxations of a neutral species, with its vibrations, and its single points in four functionals and with spin–orbit coupling, and its ions at that structure, its Hartree–Fock orbitals and its dipole in small fields, in PySCF, 3 runs (1 to 3 atoms): 23 to 531 s each on 4 vCPUs (AMD EPYC).", "CCSD(T) in a quadruple-zeta basis, in PySCF, 3 runs (3 atoms): 73 to 629 s each on 8 vCPUs (AMD EPYC, Intel Xeon).", "search over the ions' shapes, conformers and spins, with the learned potential OrbMol-v2 (3 atoms): 19 s on 4 vCPUs (AMD EPYC).", "ωB97X-D3(BJ) relaxations of a cation, with its vibrations, and its single points in four functionals and with spin–orbit coupling, in PySCF, 3 runs (1 to 3 atoms): 10 to 333 s each on 4 vCPUs (AMD EPYC).", "ωB97X-D3(BJ) relaxations of an anion, with its vibrations, and its single points in four functionals and with spin–orbit coupling, in PySCF, 3 runs (1 to 3 atoms): 16 to 741 s each on 4 vCPUs (AMD EPYC).", "CCSD(T) in a quadruple-zeta basis, in PySCF, 6 runs (1 to 2 atoms): 6 to 284 s each on 4 vCPUs (AMD EPYC, Intel Xeon).", "a repeat of two charges' ωB97M-V single points, for the orbital between them, in PySCF, 2 runs (3 atoms): 76 to 84 s each on 4 vCPUs (AMD EPYC)."]}